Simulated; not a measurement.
{"formula": "Zr3Cu9Al2", "space_group": "Immm", "property": "optical response and colour of a metal", "method": {"name": "r²SCAN", "program": "dft", "known_error": "In our tests on 21 metals, its reflectance near 633 nm missed the measured one by 4 percentage points in the median, but by 19 to 28 in copper, TiN and AuAl₂, and in an earlier test by 38 in VN."}, "notes": ["The spectrum is that of independent particles, without local fields or spin–orbit coupling. The free electrons' damping isn't calculated, but taken as 0.1 eV. The transitions between bands are smeared by 0.1 eV, and their lifetimes, which would smooth peaks and dips, are left out.", "A reflectance is a flat surface's at normal incidence, and the colour is that of its mirror reflection in daylight. They and ε are means over polarisations. The film is free-standing and has that mean ε, and the sunlight is AM1.5G. The sphere is far smaller than the wavelength, and a value for a range is a mean over photon energy.", "r²SCAN puts the filled d bands of Cu too high, so any transitions from them begin too low, in a true metal by some tenths of an eV.", "The lowest plasmon is taken as the first energy at which ε₁ rises through zero with an ε₂ under 2, or under 5 if that zero is sharp. The strongest peak of energy loss can lie far higher. Over 8 eV ε₁ often grazes zero, so the plasmon can be many eV wide, and another zero could have counted. Its energy hasn't been tested against measurement."], "values": {"unscreened_plasma_energy_of_free_electrons_eV": 3.48, "least_unscreened_plasma_energy_over_polarisations_eV": 3.01, "polarisation_of_plasmon_and_onset": "along a", "lowest_plasmon_eV": 14.62, "interband_onset_eV": null, "reflectance_percent": {"450 nm": 49, "550 nm": 54, "633 nm": 58, "650 nm": 59}, "permittivity_at_633_nm": {"ε1": -5.0, "ε2": 17}, "interband_ε2": {"0.5 eV": 104, "0.75 eV": 61, "1 eV": 41, "1.25 eV": 28, "1.5 eV": 22, "2 eV": 17, "3 eV": 11, "5 eV": 8.2}, "plasmonic_quality_−ε1/ε2_at_633_nm": 0.3, "colour_CIELAB": {"L*": 79, "a*": 2, "b*": 5, "C*": 6}, "sunlight_absorbed_by_an_opaque_piece_percent": 37, "daylight_through_a_10_nm_film_percent": 29, "width_of_hyperbolic_range_eV": 0.0, "absorption_of_a_small_sphere_in_water_um2_per_um3": {"400 to 700 nm": 19, "700 to 1350 nm": 5.0}, "mean_interband_ε2_from_800_to_2500_nm": 46}, "structure": {"cell": {"a": 4.116, "b": 8.187, "c": 12.057}, "sites": [["Zr", "2a", 0, 0, 0], ["Zr", "4i", 0, 0, 0.2853], ["Cu", "2d", 0.5, 0, 0.5], ["Cu", "8l", 0, 0.2886, 0.1362], ["Cu", "8l", 0, 0.3558, 0.3373], ["Al", "4h", 0, 0.1817, 0.5]], "relaxed_in": "r²SCAN", "starting_structure": "a calculated one from the Alexandria database"}, "ground_state": {"method": "r²SCAN", "program": "dft", "energy_above_hull_meV_per_atom": 99, "magnetic_order": "none"}, "notes_on_the_results": {"notes": ["The free electrons' plasma energy is 3.48 eV (4.0 along a, 3.0 along b and 3.4 along c). The plasmon is given for light polarised along a, where the crystal conducts best. That polarisation's ε₁ first rises through zero at 2.44 eV, but with an ε₂ of 10 that is too damped to count as a plasmon. The lowest zero that is sharp, or has little loss, is the plasmon at 14.62 eV.", "For light polarised along a, the ε₂ of the transitions between bands is already over 1 at 0.3 eV, the lowest energy that is looked at, so no onset is given. A clear window, in which it stays under 1 just above the plasmon, is looked for only where the plasmon lies under 5 eV.", "At 633 nm, depending on the polarisation, it reflects 55% along a, 58% along b and 60% along c, a contrast of 5 points.", "The absorption of a small sphere of it in water has no strong, clear peak between 0.5 and 5 eV, but rises to 57 μm² per μm³ by 5 eV. The sphere's plasmon needs ε₁ near −3.5 and a small ε₂.", "From 2.44 eV to 3.77 eV, ε₁ is negative for one polarisation and positive for another, and that is the widest of several such stretches. But to count as hyperbolic it has to be larger in size than ε₂ in both, and no such range is 0.05 eV wide. Within that stretch it comes nearest at 3.54 eV, where ε is 2.8 + 12i along a, −2.1 + 9.2i along b and 0.37 + 11i along c."]}, "run_times": {"this_property": ["r²SCAN single point with independent-particle optics (14 atoms, 288 k-points, 72-point k-mesh for the optics, 187 bands, k·p interpolation between the k-points): 1.9 min on 4 vCPUs (Intel Xeon)."]}}